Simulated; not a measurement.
{"formula": "Sc4RhPd5", "space_group": "C2/m", "property": "electric field gradients and quadrupole couplings", "method": {"name": "r²SCAN", "program": "our DFT code", "known_error": "In our tests on 74 crystals, 83 quadrupole couplings of various elements lay typically 10% from the measured ones, and within 25% four times in five, though small ones can be far off."}, "notes": ["The gradients are for atoms at rest. Vzz is the tensor's principal value of largest size. A coupling is the size of eQVzz/h, for the isotope's tabulated quadrupole moment Q (Stone, IAEA, INDC(NDS)-0833, 2021). A site's number counts its element's sites in the structure's order."], "caution": "Some of these results are doubtful; see the notes after them.", "structure": {"cell": {"a": 14.752, "b": 4.334, "c": 5.627, "beta": 111.7}, "sites": [["Sc", "4i", 0.1919, 0, 0.1109], ["Sc", "4i", 0.4177, 0, 0.6716], ["Rh", "2a", 0, 0, 0], ["Pd", "2c", 0, 0, 0.5], ["Pd", "4i", 0.2068, 0, 0.6182], ["Pd", "4i", 0.3873, 0, 0.1597]], "relaxed_in": "r²SCAN", "starting_structure": "a calculated one from the Alexandria database"}, "values": {"sites": {"Sc1": {"Vzz_1e21_V_per_m2": 2.01, "asymmetry": 0.07, "Vzz_axis": "at 85° to its shortest bond (to Pd)", "isotope": "45Sc", "quadrupole_coupling_size_MHz": 10.7, "highest_NQR_line_MHz": 2.29}, "Sc2": {"Vzz_1e21_V_per_m2": -0.8, "asymmetry": 0.26, "Vzz_axis": "at 35° to its shortest bond (to Pd)", "isotope": "45Sc", "quadrupole_coupling_size_MHz": 4.28, "highest_NQR_line_MHz": 0.91}, "Rh": {"Vzz_1e21_V_per_m2": -12.0, "asymmetry": 0.96}, "Pd1": {"Vzz_1e21_V_per_m2": 9.98, "asymmetry": 0.69, "isotope": "105Pd", "quadrupole_coupling_size_MHz": 159, "highest_NQR_line_MHz": 44.4}, "Pd2": {"Vzz_1e21_V_per_m2": -7.28, "asymmetry": 0.22, "isotope": "105Pd", "quadrupole_coupling_size_MHz": 116, "highest_NQR_line_MHz": 34.5}, "Pd3": {"Vzz_1e21_V_per_m2": 3.97, "asymmetry": 0.75, "isotope": "105Pd", "quadrupole_coupling_size_MHz": 63.4, "highest_NQR_line_MHz": 17.5}}}, "ground_state": {"method": "r²SCAN", "program": "our DFT code", "energy_above_hull_meV_per_atom": 44, "magnetic_order": "none"}, "notes_on_the_results": {"notes": ["The gradient at Pd1, Pd2 and Pd3 is what is left of large parts that cancel. In our repeats of gradients over 0.3 × 10²¹ V/m² that passed our other checks, our DFT code's and VASP's sizes differed by over a quarter at 3 of 36 sites of Pd and 12 of 55 of Pt.", "At Rh, Pd1, Pd2 and Pd3, a coarser mesh of k-points may change the gradient by up to a quarter, or by 0.04 × 10²¹ V/m² where it is small.", "Where the asymmetry is near 1, Vzz's sign and axis say little."]}, "run_times": {"this_property": ["Our DFT code, r²SCAN single point with electric field gradients, 2 runs (10 atoms): 22 s (1,125 k-points) and 47 s (2,560 k-points) on 16 vCPUs (AMD EPYC)."]}}